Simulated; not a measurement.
{"material": "amorphous Al₄₈Hf₂₆Ba₁₆Si₁₀ oxide", "family": "amorphous high-κ oxides", "design": {"base": "Al", "second": "Hf", "second_percent": 26, "third": "Si", "third_percent": 10, "fourth": "Ba", "fourth_percent": 16, "nitrogen": 0}, "nominal_atomic_percent": {"Al": 18.46, "Ba": 6.15, "Hf": 10.0, "O": 61.54, "Si": 3.85}, "method": "One cell of this glass, which learned potentials quenched from the melt and DFT then relaxed. One cell's values scatter about the glass's. Springs kept the hot anions from pairing. So fast a quench leaves more disorder than a real glass has, and the composition may really crystallise or unmix. VASP then calculated the cells in r²SCAN+rVV10 at one k-point, without spin. A cell counts as relaxed if no force is over 0.15 eV/Å. A learned potential proposes how the ions follow a strain or a field, and directions in which it slides are pinned. That can leave one cell's modulus a fifth too high. The moduli are Voigt's averages, an upper bound. Neighbours are counted within 1.32 times the cation's usual distance to its three nearest anions, and their means are over the cations. The mean bond length averages each kind of bond's median. The formation energy is from the elements' crystals and molecules, whose runs had their own cutoff and k-meshes, with no correction. The electrons' responses are plain r²SCAN's. The spectrum is of independent electrons on a finer mesh, with the empty bands raised by HSE06's shift. Tauc's line is fitted where α is 30,000 to 200,000 per cm, and no gap is given where it ends well below the cells' lowest transitions. The index is at 633 nm, from ε∞ in a finite field, with that spectrum's dispersion.", "check_against_measurements": {"summary": "Against measurements on dense films and bulk glasses of oxides and oxynitrides, this method's mean error, and its root-mean-square error in a change, were: density 1% low and 5% (45 cases); Young's modulus 18% low and 21% (29 cases); index 1% high and 3% (34 cases); dielectric constant κ 3% low and 37% (76 cases); Tauc gap 13% low and 23% (31 cases, and 1 with no value). Over amorphous materials of all sorts, they were 1% high and 2% for 50 bond lengths, and 1% high and 13% for 53 coordination numbers. No formation energy or thermal conductivity was compared.", "properties": {"density": {"bar": "met", "least_change_taken_as_resolved": "12%"}, "Young's modulus": {"bar": "missed, with an error in a change of 21% (23% among films), against a bar of 11% and 64% for predicting no change", "least_change_taken_as_resolved": "26%"}, "refractive index": {"bar": "missed, with an error in a change of 4.1% among films, against a bar of 3.5% and 19% for predicting no change", "least_change_taken_as_resolved": "7%"}, "dielectric constant κ": {"bar": "missed, with an error in a change of 37% (45% among films), against a bar of 15% and 90% for predicting no change", "least_change_taken_as_resolved": "57%"}, "Tauc gap": {"bar": "missed, with an error in a change of 23%, against a bar of 9% and 39% for predicting no change", "least_change_taken_as_resolved": "26%"}, "mean bond length": {"bar": "missed, with an error in a change of 2.7% among films, against a bar of 2% and 22% for predicting no change", "least_change_taken_as_resolved": "4%"}, "mean coordination number": {"bar": "missed, with an error in a change of 13% (15% among films), against a bar of 10% and 69% for predicting no change", "least_change_taken_as_resolved": "17%"}}}, "atoms_in_the_cell": {"Al": 18, "Ba": 6, "Hf": 10, "O": 61, "Si": 4}, "density_g_per_cm3": 5.353, "youngs_modulus_gpa": 94.224, "mean_coordination": 5.579, "mean_bond_length_angstrom": 2.158, "formation_energy_ev_per_atom": -3.351, "static_dielectric_constant": 12.432, "refractive_index": 1.792, "tauc_gap_ev": 5.955, "bulk_modulus_gpa": 76.912, "shear_modulus_gpa": 36.357, "electronic_dielectric_constant": 3.146, "hse06_gap_between_levels_at_gamma_ev": 5.642, "failures": [], "structure_from_the_learned_potential": {"cubic_cell_side_angstrom": 10.941, "positions_angstrom": {"Al": [[9.684, 6.996, 4.707], [1.135, 8.179, 6.459], [2.869, 5.964, 7.496], [9.253, 9.634, 3.745], [4.999, 4.982, 5.829], [9.36, 10.08, 6.351], [6.839, 5.762, 3.489], [2.566, 8.243, 9.523], [6.511, 7.62, 10.212], [7.916, 1.609, 4.795], [0.798, 0.441, 6.632], [8.179, 10.005, 9.299], [6.076, 5.928, 8.199], [0.284, 5.204, 6.068], [0.591, 10.605, 1.943], [7.284, 3.484, 7.796], [2.213, 3.826, 5.263], [8.382, 1.22, 7.703]], "Ba": [[2.218, 1.816, 10.678], [9.526, 6.51, 8.953], [4.367, 1.628, 6.971], [1.376, 6.451, 2.162], [6.295, 8.751, 5.915], [4.257, 3.429, 2.681]], "Hf": [[9.005, 7.577, 1.422], [6.809, 9.997, 1.238], [6.196, 1.653, 10.524], [2.956, 9.512, 3.682], [0.441, 1.893, 3.718], [3.565, 5.265, 10.57], [6.765, 4.724, 0.169], [9.422, 1.841, 0.214], [9.316, 4.32, 3.034], [10.914, 2.868, 7.949]], "O": [[10.588, 8.083, 0.308], [8.494, 10.873, 4.892], [5.346, 5.475, 4.246], [1.44, 0.768, 5.05], [10.46, 10.855, 3.276], [6.385, 4.652, 6.834], [7.329, 1.974, 6.412], [8.952, 8.592, 5.327], [10.084, 7.936, 3.234], [4.876, 5.854, 1.429], [5.054, 10.255, 7.465], [9.289, 2.624, 4.276], [4.064, 0.274, 3.985], [8.628, 0.801, 9.457], [8.012, 10.281, 7.506], [7.321, 4.837, 9.046], [6.381, 2.233, 8.664], [1.548, 1.449, 7.847], [1.676, 9.291, 2.248], [6.91, 7.519, 8.422], [8.946, 2.982, 7.951], [4.057, 8.017, 2.915], [6.373, 1.66, 3.849], [5.235, 0.748, 1.557], [2.519, 6.927, 10.665], [0.228, 9.683, 6.62], [6.678, 7.305, 2.694], [5.389, 6.123, 9.878], [7.713, 0.76, 0.872], [2.288, 8.55, 5.2], [4.316, 0.77, 9.632], [10.127, 2.795, 1.893], [1.483, 1.144, 2.146], [7.689, 6.512, 0.181], [9.848, 9.307, 9.101], [2.053, 7.526, 7.902], [10.776, 6.981, 6.199], [8.28, 5.899, 4.419], [2.082, 5.487, 5.965], [1.451, 9.521, 9.872], [0.02, 4.865, 7.804], [7.836, 3.069, 10.925], [10.021, 0.924, 6.902], [10.826, 2.605, 9.946], [1.824, 3.42, 3.631], [8.433, 9.394, 2.201], [3.02, 4.736, 8.727], [2.538, 4.226, 0.868], [4.576, 6.271, 7.035], [6.348, 10.427, 9.863], [6.171, 9.982, 3.193], [4.148, 8.924, 9.473], [7.335, 4.517, 2.31], [7.898, 8.844, 10.713], [10.652, 5.337, 4.337], [5.173, 3.414, 0.046], [10.651, 10.773, 0.381], [3.908, 3.638, 5.557], [0.661, 3.327, 5.943], [9.817, 5.74, 1.691], [5.536, 8.337, 0.682]], "Si": [[10.865, 9.438, 10.335], [4.882, 10.281, 9.054], [5.202, 7.363, 1.967], [5.47, 0.493, 3.19]]}}, "structure_relaxed_by_dft": {"cubic_cell_side_angstrom": 10.907, "positions_angstrom": {"Al": [[9.634, 6.948, 4.679], [1.12, 8.119, 6.404], [2.847, 5.903, 7.47], [9.188, 9.593, 3.743], [5.011, 4.98, 5.82], [9.283, 9.99, 6.339], [6.777, 5.795, 3.422], [2.519, 8.201, 9.446], [6.482, 7.603, 10.251], [7.926, 1.624, 4.783], [0.816, 0.332, 6.608], [8.095, 9.938, 9.254], [6.077, 5.945, 8.192], [0.286, 5.126, 6.009], [0.523, 10.487, 1.924], [7.307, 3.485, 7.729], [2.251, 3.783, 5.201], [8.382, 1.204, 7.682]], "Ba": [[2.252, 1.738, 10.75], [9.546, 6.479, 8.888], [4.321, 1.667, 7.037], [1.472, 6.506, 2.221], [6.107, 8.758, 5.741], [4.315, 3.469, 2.671]], "Hf": [[9.028, 7.545, 1.39], [6.788, 9.967, 1.273], [6.22, 1.63, 10.482], [2.672, 9.861, 3.753], [0.436, 1.864, 3.714], [3.53, 5.258, 10.57], [6.843, 4.669, 0.097], [9.442, 1.78, 0.218], [9.283, 4.311, 2.986], [0.022, 2.779, 7.906]], "O": [[10.575, 8.055, 0.252], [8.49, 10.85, 4.904], [5.318, 5.492, 4.239], [1.467, 0.528, 4.979], [10.353, 10.846, 3.224], [6.425, 4.696, 6.795], [7.345, 2.001, 6.402], [8.856, 8.524, 5.296], [10.062, 7.887, 3.229], [4.424, 6.089, 1.57], [4.994, 10.236, 7.432], [9.306, 2.618, 4.258], [4.136, 0.398, 4.055], [8.542, 0.783, 9.44], [7.95, 10.265, 7.473], [7.383, 4.861, 8.983], [6.341, 2.323, 8.656], [1.607, 1.371, 7.77], [1.554, 9.162, 2.272], [6.87, 7.54, 8.463], [8.959, 2.954, 7.954], [4.025, 8.42, 2.999], [6.433, 1.763, 3.803], [5.25, 0.751, 1.57], [2.399, 6.87, 10.551], [0.156, 9.58, 6.613], [6.508, 7.353, 2.722], [5.404, 6.058, 9.918], [7.72, 0.753, 0.877], [2.257, 8.612, 5.187], [4.328, 0.77, 9.63], [10.206, 2.7, 1.911], [1.623, 0.901, 2.289], [7.663, 6.5, 0.237], [9.775, 9.28, 9.039], [2.024, 7.468, 7.838], [10.731, 6.91, 6.148], [8.252, 5.858, 4.315], [2.079, 5.428, 5.918], [1.428, 9.513, 9.751], [0.065, 4.781, 7.736], [7.919, 3.048, 10.86], [10.035, 0.909, 6.899], [10.856, 2.481, 9.894], [1.874, 3.318, 3.581], [8.424, 9.319, 2.189], [3.043, 4.686, 8.702], [2.544, 4.108, 0.83], [4.56, 6.243, 7.043], [6.321, 10.367, 9.824], [6.292, 10.059, 3.262], [4.101, 8.88, 9.44], [7.28, 4.543, 2.251], [7.884, 8.823, 10.716], [10.609, 5.264, 4.3], [5.229, 3.426, 0.108], [10.616, 10.731, 0.351], [3.938, 3.628, 5.533], [0.706, 3.208, 5.852], [9.839, 5.678, 1.641], [5.478, 8.375, 0.695]], "Si": [[10.821, 9.409, 10.244], [4.85, 10.23, 9.028], [5.0, 7.539, 2.054], [5.512, 0.561, 3.214]]}}, "run_times": ["melt and quench on the learned potential PET-MAD-S 1.6 (with VASP's single points, to correct its pressure), 6 runs (99 to 103 atoms): 5,740 to 7,279 s each on 4 vCPUs (AMD EPYC).", "r²SCAN+rVV10 relaxation in VASP, 6 runs (99 to 103 atoms): 324 to 1,010 s each on 16 vCPUs (AMD EPYC, Intel Xeon).", "r²SCAN response to a field in VASP, 4 runs (99 to 103 atoms): 653 to 1,092 s each on 16 vCPUs (AMD EPYC, Intel Xeon).", "r²SCAN+rVV10 force constants in VASP, 4 runs (99 to 103 atoms): 361 to 1,007 s each on 16 vCPUs (AMD EPYC, Intel Xeon).", "r²SCAN+rVV10 elastic constants in VASP, 5 runs (99 to 103 atoms): 881 to 1,085 s each on 16 vCPUs (AMD EPYC, Intel Xeon).", "HSE06 levels in VASP, 4 runs (99 to 103 atoms): 228 to 285 s each on 16 vCPUs (AMD EPYC, Intel Xeon).", "r²SCAN optical spectrum in VASP, 4 runs (99 to 103 atoms): 402 to 771 s each on 16 vCPUs (AMD EPYC, Intel Xeon).", "r²SCAN+rVV10 elastic constants in VASP, with no result: 1,100 s on 16 vCPUs (AMD EPYC)."]}